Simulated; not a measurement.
{"formula": "Mg16AuAl12", "space_group": "Cm", "property": "Bader charges", "method": {"name": "r²SCAN, with Bader's analysis of the density", "program": "our DFT code", "known_error": "In our tests on over 100 crystals, our DFT code's and VASP's mean charges of an element differed by 0.01 e in the median, and by about 0.3 e at most, in perchlorates, where our DFT code's match a calculation with all the electrons."}, "notes": ["Sites are numbered by element in the order of the structure's list, and are given only where an element's atoms differ by 0.05 e or more.", "A Bader charge is not an oxidation state: in a salt it's usually smaller, and in an alloy it also counts how the atoms share the space.", "Our own script averages the atoms' charges, and gives any maximum of the density on a bond between two like atoms of a non-metal or metalloid to those atoms.", "Electrons between the atoms, as in an electride, count as an atom's unless the density has a maximum there.", "The values leave out spin–orbit coupling."], "caution": "The crystal's structure or ground state is in some doubt; see the notes after the results.", "values": {"mean_charges_e": {"Mg": 1.4, "Au": -3.07, "Al": -1.62}, "charges_of_unlike_sites_e": {"Mg1": 1.44, "Mg2": 1.51, "Mg3": 1.35, "Mg4": 1.42, "Mg5": 1.38, "Mg6": 1.43, "Mg7": 1.4, "Mg8": 1.41, "Mg9": 1.42, "Mg10": 1.32, "Al1": -1.96, "Al2": -0.63, "Al3": -1.87, "Al4": -1.87, "Al5": -1.09, "Al6": -1.72, "Al7": -1.85}, "mean_basin_volumes_Å3": {"Mg": 8.0, "Au": 40.2, "Al": 33.0}}, "structure": {"cell": {"a": 10.411, "b": 14.578, "c": 9.006, "beta": 124.38}, "sites": [["Mg", "2a", 0, 0, 0], ["Mg", "2a", 0.0085, 0, 0.3516], ["Mg", "2a", 0.3132, 0, 0.0522], ["Mg", "2a", 0.3745, 0, 0.68], ["Mg", "4b", 0.0191, 0.3103, 0.6599], ["Mg", "4b", 0.0463, 0.3692, 0.3574], ["Mg", "4b", 0.2022, 0.2014, 0.0265], ["Mg", "4b", 0.33, 0.3237, 0.3536], ["Mg", "4b", 0.3489, 0.3402, 0.7465], ["Mg", "4b", 0.4467, 0.1547, 0.9472], ["Au", "2a", 0.673, 0, 0.6941], ["Al", "2a", 0.6412, 0, 0.1739], ["Al", "2a", 0.8217, 0, 0.5343], ["Al", "4b", 0.0981, 0.0936, 0.7105], ["Al", "4b", 0.1857, 0.1859, 0.5277], ["Al", "4b", 0.2305, 0.4066, 0.9849], ["Al", "4b", 0.2674, 0.0918, 0.3321], ["Al", "4b", 0.4979, 0.3128, 0.1603]], "relaxed_in": "r²SCAN", "starting_structure": "a calculated one from the Materials Project"}, "ground_state": {"method": "r²SCAN", "program": "our DFT code", "energy_above_hull_meV_per_atom": 14, "magnetic_order": "none"}, "notes_on_the_results": {"notes": ["The remaining notes are on the crystal's structure and ground state.", "The crystal's relaxation began in space group P1 with 29 atoms in the primitive cell, and ended within 0.03 Å of the higher symmetry of space group Cm.", "Learned potentials relaxed some other structures of this formula and put them higher, and DFT didn't calculate them, so one may still be lower."]}, "run_times": {"this_property": ["Our DFT code, r²SCAN single point with Bader charges (29 atoms, 180 k-points): 68 s on 16 vCPUs (AMD EPYC)."]}}